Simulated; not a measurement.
{"formula": "MnRuIr4", "space_group": "Pmmm", "property": "magnetocrystalline anisotropy and orbital moments", "method": {"name": "r²SCAN with spin–orbit coupling, in the projected form, by second variation, summed by tetrahedra", "program": "dft", "known_error": "On 20 ferromagnetic metals in our tests, given their measured structures and orders, it had the measured easy direction for 16 and the anisotropy constant within a factor of two for 10, but another order can reverse its sign. r²SCAN has no unique form for spins that can tilt. On 60 random magnets with small cells, in the DFT code but with smearing, older PAW data and coarser k-meshes, the spin–orbit part in its multicollinear form, which we trust less, differed from the projected form's by a median of 21%, and had the other sign for 6. In the projected form, second variation came within 10% of self-consistent runs for 56 of the 58 of those that had both."}, "notes": ["In the calculated order, spins are opposed in all of the Mn–Mn pairs at 2.71 Å and in none at 3.80 Å. The real crystal's pattern can be another.", "With so heavy an element, second variation can be a third off a self-consistent result.", "The anisotropy is for 0 K, and includes the dipolar energy. We haven't tested the orbital moments against measurements.", "An element's sites are numbered as they come in the structure.", "The remaining notes are on the crystal's structure and ground state.", "r²SCAN can give a metal moments that are too large, or that the real one lacks, and can choose the wrong order."], "values": {"anisotropy_constant_MJ_per_m3": 5.48, "anisotropy_energy_meV_per_magnetic_atom": 2.9, "easy_axis": "a", "hard_axis": "b", "direction_is_clear_of_the_k_point_error": true, "orbital_moments_μB": {"spins along a": {"Mn": 0.099, "Ir1": -0.038}, "spins along c": {"Mn": 0.078, "Ir1": -0.014}}}, "structure": {"cell": {"a": 2.707, "b": 3.799, "c": 8.108}, "sites": [["Mn", "1a", 0, 0, 0], ["Ru", "1h", 0.5, 0.5, 0.5], ["Ir", "2q", 0, 0, 0.3346], ["Ir", "2t", 0.5, 0.5, 0.1638]], "relaxed_in": "r²SCAN", "starting_structure": "a calculated one from the Alexandria database"}, "ground_state": {"method": "r²SCAN", "program": "dft", "energy_above_hull_meV_per_atom": 52, "magnetic_order": "antiferromagnetic"}, "notes_on_the_results": {"notes": ["Spin–orbit coupling is added to the collinear state by second variation. In r²SCAN the spin moments within atomic spheres are Mn ±3.39, Ir1 ±0.04 μB.", "The easiest direction is a. Spins along c cost 2.85 meV per magnetic atom more, and along b, the hardest, 3.55. The barrier between the first two is K = 5.48 MJ/m³, to within about 0.07 from the k-points and how they are summed.", "In meV per magnetic atom, the energy along c less that along a is made of +2.90 from spin–orbit coupling in second variation with smearing, +0.04 from removing the smearing and −0.09 from the dipolar fields between the atoms (without a sample's shape). Half the change in each element's spin–orbit energy is Mn +0.38, Ru −0.17, Ir +2.94. That splits what two elements cause together equally between them, and would add up to the first part if second order were exact.", "Orbital moments are means over a site's atoms, projected on orthogonalised (Löwdin) atomic orbitals, in second variation, and positive where parallel to the atom's spin.", "The dipolar part is summed over the spin density of the run without spin–orbit coupling. It leaves out each atom's field on itself, taking an atom to be all the points that lie nearest to it.", "In its projected form, r²SCAN sees the spin density only along the direction that is being tested, so a tilt of the spins away from that direction has no exchange field.", "The finest k-mesh has 2,048 points. The directions' energies are summed on it by tetrahedra, which have no smearing but converge more slowly with the k-mesh. The density, the spin and orbital moments and the elements' shares have a Gaussian smearing of 0.1 eV. The PAW data and the cutoff, of 627 eV, are the defaults of the DFT code."]}, "run_times": {"this_property": ["r²SCAN single point (12 atoms, 256 k-points, spin-polarised): 32 s on 8 vCPUs (Intel Xeon).", "NumPy and SciPy, dipolar sum over the spin density: 6 s on 8 vCPUs (Intel Xeon).", "r²SCAN single point with force-theorem magnetic anisotropy, continued from the converged state, 2 runs (12 atoms, 256 k-points, spin-polarised): 89 s and 4.6 min (2,048-point k-mesh for the non-self-consistent bands) on 8 vCPUs (Intel Xeon).", "Together these used 54 vCPU-minutes."]}}